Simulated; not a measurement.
{"material": "perovskite GdScO₃, as a (001) film at −1% biaxial strain", "wanted": "its permittivity, soft modes and gap, as a capacitor's dielectric", "series": ["perovskite AScO₃, as a (001) film at −1% biaxial strain: A changes", "perovskite GdScO₃, as a (001) film under biaxial strain: the strain changes"], "method": "Plane-wave PAW DFT in VASP 6.6.1 (a patched build, r10), at 0 K and without spin, in a neutral periodic cell, Gd₄Sc₄O₁₂. It has a cutoff of 600 eV, mostly the GW potentials, a correction for Pulay stress, and 16 k-points, moved a quarter of a step off Γ. The 4f shell of Gd is held in the core. The learned potential PET-MAD searched for distortions from 34 shaken starts, in 2 orientations, and PBEsol relaxed its lowest minimum. Each functional relaxed the atoms and the lattice itself, and went on downhill wherever a vibration at Γ was unstable, alone or with a strain, whose stiffness was taken from the learned potential. So only distortions with this cell's period were tried. The film is a bulk cell with no surfaces, which can stretch and shear out of its plane. Its strain is counted from the stress-free cell's lattice in the same functional, made cubic at its own volume, and is positive in tension. Force constants are by central differences: along all 57 directions in PBEsol, and along the soft and polar ones (8 in r²SCAN+rVV10 and 8 in the LDA) in the others, with PBEsol's between the rest. Optical permittivities and Born charges are by perturbation theory, which VASP doesn't have for meta-GGAs. So each permittivity that is labelled r²SCAN+rVV10 has that functional's structure and forces, but PBEsol's optical part and Born charges on that structure. For fields of 1 MV/cm, the atoms are relaxed at fixed strain under the field's forces on their zero-field Born charges, with the symmetry that the field leaves. Gaps are on a finer mesh through Γ. A hybrid's is for the r²SCAN+rVV10 structure, as PBEsol's gap there plus the hybrid's change from it on a coarse mesh. The dielectric-dependent hybrid is PBE0 with its share of exact exchange set to 1 over PBEsol's mean optical permittivity there.", "definitions": "Permittivities are relative and at fixed strain, for one domain with classical ions at 0 K, and have no part from moving walls, hopping defects or carriers. a, b and c are the conventional axes of the ideal perovskite structure, as this cell deforms them. Where it shears them, values along a, b and c are along the three perpendicular directions that lie nearest to them. A mean is a third of the trace. A numerical range is for every force constant being 0.1 eV/Å² stiffer or softer, and a permittivity is given as over a value where a direction that carries a dipole is too flat to resolve. The permittivity between two fields is the change in electric displacement over the change in field, each applied to the relaxed cell. An axis's soft mode is the lowest transverse vibration that gives at least a tenth of the ions' permittivity along it, or else the one that gives most. Where several give about a tenth, a slight change in the forces can change which that is. Even with no strain, a film's plane can split equal vibrations, and so their share. A negative frequency is an imaginary one. A polar distortion is one that allows a polarisation which the ions on their ideal sites wouldn't, and may be only a dopant's off-centring. Shifts are from the nearest ideal sites, less the anions' mean shift. Their polarisation has no part from the electrons, and includes that of the atoms that move around a dopant or vacancy, which isn't ferroelectricity. Space groups hold within 0.012 Å, and coordinations are Hoppe's effective ones. A cell's framework is the bonds of the cations on Sc's sites, up to 1.3 times each one's mean length. The cell counts as its phase while it keeps most of the ideal framework's bonds, gains few others, and keeps roughly its shape, so it may be tilted, distorted, or rebuilt around a dopant.", "known_errors": ["Against measurements, where the first method is judged by marks that were set beforehand. In these checks alone, a cell with any polar distortion counts as having a 1/ε of 0, since none of the measured crystals is ferroelectric.", "1/ε of zirconates, hafnates, scandates and like perovskites at room temperature, in r²SCAN+rVV10, PBEsol and the LDA: 22 values are off by a mean 10%, 13% and 11%, or with signs −2.5%, −8% and −2.3% (mark 20%). That passes.", "1/ε between undoped oxides or their axes, in r²SCAN+rVV10, PBEsol and the LDA: 20 changes are off by 23%, 24% and 26% of their mean size (mark 50%); the sign is right in 20, 20 and 20 of 20 (mark 80%). That passes. Scored again afterwards, with each polar cell's own permittivity: 20 changes are off by 24%, 26% and 26% of their mean size; the sign is right in 20, 19 and 20 of 20.", "Anatase's soft mode under strain, with no measurement on strained rutile, in r²SCAN+rVV10, PBEsol and the LDA: 3 changes are off by 113%, 121% and 62% of their mean size (mark 50%); the sign is right in 3, 3 and 3 of 3 (mark 100%). That misses.", "The permittivity in a field has no check against measurements for such oxides.", "Undoped oxides' soft modes at room temperature, in r²SCAN+rVV10, PBEsol and the LDA: 11 values are off by a mean 17%, 27% and 15%, or with signs −14%, −27% and −9% (mark 15%). That misses.", "Lattice constants from rutile to RuO₂, IrO₂ and SnO₂, in r²SCAN+rVV10, PBEsol and the LDA: 6 changes are off by 10%, 17% and 16% of their mean size (mark 20%); the sign is right in 6, 6 and 6 of 6 (mark 100%). That passes.", "Undoped oxides' lattice constants at room temperature, in r²SCAN+rVV10, PBEsol and the LDA: 12 values are off by a mean 0.2%, 0.3% and 1.2%, or with signs −0.2%, −0.3% and −1.2% (mark 0.5%). That passes.", "Undoped oxides' optical permittivity, which for the first method is PBEsol's on its structure, in r²SCAN+rVV10, PBEsol and the LDA: 7 values are off by a mean 15%, 16% and 15%, or with signs 15%, 16% and 15% (mark 10%). That misses.", "Undoped oxides' gaps, mostly optical ones, in HSE06, the dielectric-dependent hybrid, r²SCAN+rVV10, PBEsol and the LDA: 18 values are off by a mean 8%, 6%, 29%, 42% and 40%, or with signs −2.6%, 3.0%, −29%, −42% and −40% (mark 10%); 11 changes are off by 38%, 20%, 38%, 48% and 43% of their mean size (mark 50%); the sign is right in 10, 11, 10, 9 and 10 of 11 (mark 80%). That passes.", "A ferroelectric cell's permittivity is that of one frozen domain. So a dopant or strain that makes it more polar can lower it here, and yet raise it at room temperature, by bringing the Curie point nearer. No such permittivity has a check against measurements.", "A finer k-mesh moved a soft mode's force constant by up to 0.1 eV/Å² in rutile, anatase and SrTiO₃, which is about 3% of a permittivity of 100, and 30% of one of 1,000. Equivalent axes can differ by as much. Four cases were repeated whole on finer meshes, which moved their gaps by under 1%.", "In the first 63 repeats in Quantum ESPRESSO, with other potentials, PBEsol's 1/ε differed by a median 3%. Soft crystals differed more: KTaO₃'s permittivity was about 330 here and 2,500 there, and BaO's 109 and 75.", "The learned potential slightly favours polar forms. Of the first 135 cells that were searched again from another seed, two ended lower, by 1 and 4 meV per formula unit. "], "static_permittivity_normal_to_the_film": {"r²SCAN+rVV10": 24.6, "PBEsol": 26.1, "LDA": 24.6}, "static_permittivity_along_a_b_c": {"r²SCAN+rVV10": [21.5, 26.0, 24.5], "PBEsol": [22.5, 27.7, 26.0], "LDA": [21.2, 25.4, 24.5]}, "mean_static_permittivity": {"r²SCAN+rVV10": 24.0, "PBEsol": 25.4, "LDA": 23.7}, "principal_static_permittivities": {"r²SCAN+rVV10": [20.6, 25.4, 26.0], "PBEsol": [21.6, 26.9, 27.7], "LDA": [20.4, 25.4, 25.4]}, "optical_permittivity_along_a_b_c": {"PBEsol on the r²SCAN+rVV10 structure": [4.94, 4.67, 4.94], "PBEsol": [4.94, 4.67, 4.94], "LDA": [4.97, 4.69, 4.96]}, "normal to the film": {"static_permittivity's_numerical_range": {"r²SCAN+rVV10": [24.2, 25.0], "PBEsol": [25.6, 26.6], "LDA": [24.2, 25.0]}, "permittivity_between_fields_of_±1_MV_per_cm": {"r²SCAN+rVV10": 24.5, "PBEsol": 26.1, "LDA": 24.5}, "polarisation_gained_in_each_field_uC_per_cm2": {"r²SCAN+rVV10": [2.08, 2.08], "PBEsol": [2.22, 2.22], "LDA": [2.08, 2.08]}, "energy_stored_in_each_field_J_per_cm3": {"r²SCAN+rVV10": [1.04, 1.04], "PBEsol": [1.11, 1.11], "LDA": [1.04, 1.04]}}, "soft_mode_along_a_b_c_per_cm": {"r²SCAN+rVV10": [174, 131, 174], "PBEsol": [169, 126, 169], "LDA": [176, 136, 176]}, "its_share_of_the_ions'_permittivity": {"r²SCAN+rVV10": [0.25, 0.57, 0.3], "PBEsol": [0.25, 0.58, 0.3], "LDA": [0.24, 0.55, 0.31]}, "the_cell's_lowest_and_highest_optical_vibration_per_cm": {"PBEsol": [80, 671]}, "gap_eV": {"r²SCAN+rVV10": 5.02, "PBEsol": 4.44, "LDA": 4.43, "HSE06": 6.29, "dielectric-dependent hybrid": 6.59}, "dielectric-dependent_hybrid's_share_of_exact_exchange": 0.206, "space_group": {"r²SCAN+rVV10": "P2_1/m", "PBEsol": "P2_1/m", "LDA": "P2_1/m"}, "a_b_c_A": {"r²SCAN+rVV10": [3.91, 3.91, 3.987], "PBEsol": [3.9, 3.9, 3.976], "LDA": [3.865, 3.865, 3.944]}, "angles_deg": {"r²SCAN+rVV10": [90.0, 87.1, 90.0], "PBEsol": [90.0, 87.1, 90.0], "LDA": [90.0, 87.0, 90.0]}, "volume_per_formula_unit_A3": {"r²SCAN+rVV10": 60.87, "PBEsol": 60.39, "LDA": 58.83}, "mean_polar_shift_of_Sc_along_a_b_c_A": {"r²SCAN+rVV10": [0.0, 0.0, 0.0], "PBEsol": [0.0, 0.0, 0.0], "LDA": [0.0, 0.0, 0.0]}, "mean_angle_at_the_anions_that_join_octahedra_deg": {"r²SCAN+rVV10": 141.2, "PBEsol": 141.1, "LDA": 141.2}, "as_a_film": {"normal_along_a_b_c": [-0.03, 0.0, 1.0], "mean_stress_in_the_plane_GPa": {"r²SCAN+rVV10": -3.2, "PBEsol": -3.1, "LDA": -3.2}, "energy_over_the_stress-free_cell_meV_per_formula_unit": {"r²SCAN+rVV10": 13.1, "PBEsol": 12.3, "LDA": 12.0}}, "what_explains_them_in_r²SCAN+rVV10": {"by_element": {"Gd": {"mean_bond_A": 2.355, "shortest_bond_A": 2.237, "coordination": 6.1, "largest_shift_A": 0.37, "mean_PBEsol_born_charge_along_a_b_c_e": [4.04, 3.52, 4.05]}, "Sc": {"mean_bond_A": 2.086, "shortest_bond_A": 2.06, "coordination": 6.0, "largest_shift_A": 0.0, "mean_PBEsol_born_charge_along_a_b_c_e": [4.13, 3.95, 4.04]}, "O": {"largest_shift_A": 0.74, "mean_PBEsol_born_charge_along_a_b_c_e": [-2.72, -2.49, -2.7]}}, "framework's_bonds": {"ideal": 24, "lost": 0, "new": 0}, "valence_edge": {"over_the_mean_potential_at_the_oxygen_cores_eV": 121.57, "elements'_shares": {"O": 0.95}}, "conduction_edge": {"over_the_mean_potential_at_the_oxygen_cores_eV": 126.59, "elements'_shares": {"Sc": 0.79, "Gd": 0.12, "O": 0.09}}}, "changes": {"from": "perovskite GdScO₃, as a (001) film at 0% biaxial strain", "1000 over the static permittivity normal to the film": {"r²SCAN+rVV10": -2.3, "PBEsol": -2.7, "LDA": -2.6, "methods_agree_on_the_sign": "yes"}, "1000 over the mean static permittivity": {"r²SCAN+rVV10": 0.8, "PBEsol": 0.3, "LDA": 0.4, "methods_agree_on_the_sign": "too close to tell"}, "the permittivity between fields of ±1 MV/cm normal to the film": {"r²SCAN+rVV10": 1.2, "PBEsol": 1.7, "LDA": 1.5, "methods_agree_on_the_sign": "yes"}, "the gap, in eV": {"r²SCAN+rVV10": -0.03, "PBEsol": -0.04, "LDA": -0.05, "HSE06": -0.04, "dielectric-dependent hybrid": -0.04, "methods_agree_on_the_sign": "yes"}}, "r²SCAN+rVV10_structure": {"cell_A": [[4.112, 0.0, 3.982], [-3.708, 0.0, 3.982], [0.0, -7.819, 0.0]], "fractional_positions": {"Gd": "0.0627 0.0146 0.5000; 0.9373 0.9854 0.0000; 0.5629 0.4803 0.5000; 0.4371 0.5197 0.0000", "Sc": "0.0000 0.5000 0.7500; 0.0000 0.5000 0.2500; 0.5000 0.0000 0.7500; 0.5000 0.0000 0.2500", "O": "0.9479 0.6237 0.5000; 0.0521 0.3763 0.0000; 0.3065 0.3096 0.6857; 0.4504 0.8764 0.5000; 0.3065 0.3096 0.3143; 0.5496 0.1236 0.0000; 0.1939 0.8087 0.8124; 0.1939 0.8087 0.1876; 0.8061 0.1913 0.6876; 0.6935 0.6904 0.8143; 0.8061 0.1913 0.3124; 0.6935 0.6904 0.1857"}}, "run_times": ["a search with the learned potential PET-MAD, 2 runs (20 atoms): 101 to 159 s each on 16 vCPUs (AMD EPYC).", "PBEsol relaxation in VASP, 4 runs (20 atoms): 90 to 245 s each on 16 vCPUs (Intel Xeon).", "PBEsol forces on displaced atoms in VASP, 5 runs (20 atoms): 598 to 834 s each on 16 vCPUs (AMD EPYC).", "r²SCAN+rVV10 relaxation in VASP, 2 runs (20 atoms): 675 to 711 s each on 16 vCPUs (AMD EPYC).", "PBEsol permittivity and Born charges by perturbation theory in VASP, 3 runs (20 atoms): 492 to 1,264 s each on 16 vCPUs (AMD EPYC).", "r²SCAN+rVV10 forces on displaced atoms in VASP, 5 runs (20 atoms): 457 to 822 s each on 16 vCPUs (AMD EPYC, Intel Xeon).", "r²SCAN+rVV10 relaxation under constant forces in VASP (20 atoms): 482 s on 16 vCPUs (AMD EPYC).", "r²SCAN+rVV10 levels on a fine mesh in VASP (20 atoms): 404 s on 16 vCPUs (AMD EPYC).", "PBEsol relaxation under constant forces in VASP (20 atoms): 129 s on 16 vCPUs (AMD EPYC).", "PBEsol levels on a fine mesh in VASP, 3 runs (20 atoms): 118 to 175 s each on 16 vCPUs (Intel Xeon).", "LDA relaxation in VASP, 2 runs (20 atoms): 159 to 166 s each on 16 vCPUs (AMD EPYC).", "LDA forces on displaced atoms in VASP, 2 runs (20 atoms): 443 to 532 s each on 16 vCPUs (AMD EPYC).", "LDA permittivity and Born charges by perturbation theory in VASP (20 atoms): 642 s on 16 vCPUs (AMD EPYC).", "LDA relaxation under constant forces in VASP (20 atoms): 182 s on 16 vCPUs (AMD EPYC).", "LDA levels on a fine mesh in VASP (20 atoms): 156 s on 16 vCPUs (AMD EPYC).", "HSE06 single point in VASP, 2 runs (20 atoms): 375 to 501 s each on 32 vCPUs (AMD EPYC).", "dielectric-dependent hybrid single point in VASP (20 atoms): 335 s on 32 vCPUs (Intel Xeon)."]}